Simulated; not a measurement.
{"formula": "Ba2Pt5P", "space_group": "I4mm", "property": "plasma frequency and Fermi velocity", "method": {"name": "r²SCAN", "program": "The DFT code and BoltzTraP2 26.3.1", "known_error": "In our tests on 28 metals, its plasma frequencies missed the measured ones by 13% in the median and were mostly too high, most of all in the magnets Fe and FeSn, at 1.7 and 2.6 times the measured."}, "notes": ["BoltzTraP2 interpolated the bands from 728 irreducible k-points. The sums over the Fermi surface are at 300 K, without spin–orbit coupling. The plasma frequency is Drude's, unscreened. All electrons are taken to have one mean free path λ, which isn't calculated. Correlations that make electrons heavier are left out."], "values": {"plasma_frequency_eV": 3.68, "rms_fermi_velocity_1e5_m_per_s": 7.83, "resistivity_times_mean_free_path_1e-16_ohm_m2": 29.4, "lowest_plasma_frequency_eV": 1.12, "highest_plasma_frequency_eV": 4.44, "resistivity_times_mean_free_path_along_best_axis_1e-16_ohm_m2": 20.4, "resistivity_times_mean_free_path_along_worst_axis_1e-16_ohm_m2": 244}, "structure": {"cell": {"a": 5.846, "c": 10.457}, "sites": [["Ba", "4b", 0, 0.5, 0], ["Pt", "2a", 0, 0, 0.0635], ["Pt", "8c", 0.2385, 0.2385, 0.2528], ["P", "2a", 0, 0, 0.8355]], "relaxed_in": "r²SCAN", "starting_structure": "a calculated one from the Alexandria database"}, "ground_state": {"method": "r²SCAN", "program": "dft", "energy_above_hull_meV_per_atom": 35, "magnetic_order": "none"}, "notes_on_the_results": {"notes": ["The plasma frequency is 4.44 eV in the ab plane and 1.12 along c, with a root mean square of 3.68. On their own k-mesh, these sums have 0.19 states per eV and atom at the Fermi level.", "The resistivity times λ is 20.4 × 10⁻¹⁶ Ω m² in the ab plane and 244 along c, with a harmonic mean of 29.4."]}, "run_times": {"this_property": ["r²SCAN single point with band energies, 2 runs (8 atoms, 245 k-points): 36 s (bands at 50 k-points) and 38 s (bands at 114 k-points) on 4 vCPUs (AMD EPYC).", "r²SCAN single point with band energies, 5 runs (8 atoms, 245 k-points): from 22 s (bands at 301 k-points) to 31 s (bands at 320 k-points) on 16 vCPUs (AMD EPYC), summing to 2.2 min.", "BoltzTraP2, band interpolation and Boltzmann transport, 4 runs (8 atoms, 4 bands): from 6 s (50 irreducible k-points) to 9 s (728 irreducible k-points) on 4 vCPUs (AMD EPYC), summing to 30 s.", "Together these used 42 vCPU-minutes."]}}